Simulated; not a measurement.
{"formula": "Ca2Ni3ZnP4", "space_group": "P-4m2", "property": "orbital make-up of the electronic states", "method": {"name": "r²SCAN, with Löwdin's projections of the states", "program": "our DFT code", "known_error": "In our tests on 61 crystals, our DFT code and VASP agreed within 0.05 eV on a centre and 1 point on a share nine times in ten, but another choice of orbitals often changes a share by 10 to 60% of itself, and typically moves a centre by 0.1 eV, or by 0.3 for an early metal's d and 0.7 for a metal's p."}, "notes": ["Our DFT code projects the states on free atoms' orbitals, made orthogonal by Löwdin's method, and our own script averages over energy, so counts and shares are approximate.", "A shell's centre is the mean energy of the middle 80% of its filled states, over all its element's atoms, and its marks are the means around their 10% and 90% points. Its count includes its share of the bonds, so a formally empty shell has one too.", "In our tests against measurement (in arXiv:1505.05245 and arXiv:2007.11150), r²SCAN put the d states of Zn and Cd 1.6 to 3.2 eV too high.", "Energies are from the Fermi level, and states are counted down to −12 eV, or −17 for Zn 3d and P 3p. A shell may have gaps between its marks, so its centre is a mean and needn't be a level. Weight in a distant band can pull a mark far out, and the centre too.", "Densities of states are of both spins, and are converged to about 5%, except beside narrow peaks and in dips. Those at the Fermi level are averaged over about 0.1 eV, so beside a steep edge they take in its tail.", "The rest of the states lies in shells that aren't named, such as most elements' outer s, or in no orbital, as between the atoms. Most metals' empty p shells aren't projected on, so their neighbours' counts and shares take in part of that weight.", "The empty d shell of Ca is projected on for the shares, and not for the counts.", "The d shell of Ca is wide enough to take in part of the neighbours' states, so its weight at the Fermi level can be too high."], "values": {"filled_shells": {"Ni 3d": {"electrons_per_atom": 8.9, "centre_eV": -2.4, "lower_mark_eV": -4.5, "upper_mark_eV": -0.9}, "Zn 3d": {"electrons_per_atom": 10.0, "centre_eV": -8.05, "lower_mark_eV": -8.2, "upper_mark_eV": -7.5}, "P 3p": {"electrons_per_atom": 4.2, "centre_eV": -4.29, "lower_mark_eV": -7.1, "upper_mark_eV": -1.2}}, "states_at_the_fermi_level_per_eV_per_atom": 0.31, "mean_states_per_eV_per_atom_in_ranges_from_the_fermi_level": {"−1.5 to 0 eV": 0.64, "−0.3 to 0 eV": 0.34, "0 to 0.3 eV": 0.29, "0 to 1.5 eV": 0.24}, "shares_at_the_fermi_level_percent": {"Ni 3d": 46, "P 3p": 35, "Ca 3d": 8, "the rest": 10}, "states_at_the_fermi_level_per_eV_per_atom_of_its_element": {"Ca 3d": 0.12, "Ni 3d": 0.47, "Zn 3d": 0.015, "P 3p": 0.27}}, "structure": {"cell": {"a": 3.978, "c": 9.456}, "sites": [["Ca", "2g", 0, 0.5, 0.2604], ["Ni", "1a", 0, 0, 0], ["Ni", "2g", 0, 0.5, 0.6137], ["Zn", "1b", 0.5, 0.5, 0], ["P", "1c", 0.5, 0.5, 0.5], ["P", "1d", 0, 0, 0.5], ["P", "2g", 0, 0.5, 0.8557]], "relaxed_in": "r²SCAN", "starting_structure": "a calculated one from the Alexandria database"}, "ground_state": {"method": "r²SCAN", "program": "our DFT code", "energy_above_hull_meV_per_atom": 84, "magnetic_order": "none"}, "notes_on_the_results": {"notes": ["Within 1.5 eV of the Fermi level the density of states, per eV and atom and averaged over about 0.1 eV, is highest (1.05) at −1.30 eV. It stays above half of that from −2.88 to −0.48 eV, which reaches beyond those 1.5 eV. Within 1.5 eV of the Fermi level it is lowest (0.14) at +1.15 eV."]}, "run_times": {"this_property": ["Our DFT code, r²SCAN single point with density of states, 2 runs (10 atoms, 324 k-points, 2,023-point k-mesh for the density of states): 32 to 51 s each on 16 vCPUs (Intel Xeon).", "Of these, the runs added for the analysis of the shells (methods run: r²SCAN) used 8.5 vCPU-minutes.", "Of these, the runs added for the analysis of the Fermi level (methods run: r²SCAN) used 14 vCPU-minutes.", "A calculation may also rest on runs that weren't added for it."]}}